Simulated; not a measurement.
{"formula": "Fe3Rh2Pt3", "space_group": "Immm", "property": "orbital make-up of the electronic states", "method": {"name": "r²SCAN, with Löwdin's projections of the states", "program": "our DFT code", "known_error": "In our tests on 61 crystals, our DFT code and VASP agreed within 0.05 eV on a centre and 1 point on a share nine times in ten, but another choice of orbitals often changes a share by 10 to 60% of itself, and typically moves a centre by 0.1 eV, or by 0.3 for an early metal's d and 0.7 for a metal's p."}, "notes": ["Our DFT code projects the states on free atoms' orbitals, made orthogonal by Löwdin's method, and our own script averages over energy, so counts and shares are approximate.", "A shell's centre is the mean energy of the middle 80% of its filled states, over all its element's atoms, and its marks are the means around their 10% and 90% points. Its count includes its share of the bonds, so a formally empty shell has one too.", "Energies are from the Fermi level, and states are counted down to −12 eV. A shell may have gaps between its marks, so its centre is a mean and needn't be a level. Weight in a distant band can pull a mark far out, and the centre too.", "Densities of states are of both spins, and are converged to about 5%, except beside narrow peaks and in dips. Those at the Fermi level are averaged over about 0.1 eV, so beside a steep edge they take in its tail.", "The rest of the states lies in shells that aren't named, such as most elements' outer s, or in no orbital, as between the atoms. Most metals' empty p shells aren't projected on, so their neighbours' counts and shares take in part of that weight.", "These states are calculated without spin–orbit coupling, which would split Pt 5d.", "The remaining notes are on the crystal's structure and ground state.", "r²SCAN puts the magnetic metals Cr, Fe and Co too low in energy beside many of their compounds, so one that has been made can seem unstable, most of all where that element is among its competing phases.", "r²SCAN can give a metal moments that are too large, or that the real one lacks, and can choose the wrong order."], "values": {"filled_shells": {"Fe 3d": {"electrons_per_atom": 6.5, "centre_eV": -3.57, "lower_mark_eV": -5.7, "upper_mark_eV": -0.9}, "Rh 4d": {"electrons_per_atom": 8.3, "centre_eV": -2.7, "lower_mark_eV": -5.4, "upper_mark_eV": -0.6}, "Pt 5d": {"electrons_per_atom": 9.0, "centre_eV": -3.78, "lower_mark_eV": -6.0, "upper_mark_eV": -1.3}}, "states_at_the_fermi_level_per_eV_per_atom": 0.65, "mean_states_per_eV_per_atom_in_ranges_from_the_fermi_level": {"−1.5 to 0 eV": 1.04, "−0.3 to 0 eV": 0.7, "0 to 0.3 eV": 0.76, "0 to 1.5 eV": 0.89}, "shares_at_the_fermi_level_percent": {"Fe 3d": 41, "Rh 4d": 28, "Pt 5d": 19, "the rest": 12}, "states_at_the_fermi_level_per_eV_per_atom_of_its_element": {"Fe 3d": 0.71, "Rh 4d": 0.74, "Pt 5d": 0.33}}, "structure": {"cell": {"a": 3.704, "b": 3.905, "c": 15.503}, "sites": [["Fe", "2a", 0, 0, 0], ["Fe", "4j", 0.5, 0, 0.3686], ["Rh", "4i", 0, 0, 0.2531], ["Pt", "2c", 0.5, 0.5, 0], ["Pt", "4j", 0.5, 0, 0.1227]], "relaxed_in": "r²SCAN", "starting_structure": "a calculated one from the Alexandria database"}, "ground_state": {"method": "r²SCAN", "program": "our DFT code", "energy_above_hull_meV_per_atom": 39, "magnetic_order": "ferromagnetic"}, "notes_on_the_results": {"notes": ["Within 1.5 eV of the Fermi level the density of states, per eV and atom and averaged over about 0.1 eV, is highest (1.35) at the lower end of that range. Within 1.5 eV of the Fermi level it is lowest (0.62) at +0.55 eV."]}, "run_times": {"this_property": ["Our DFT code, r²SCAN single point with density of states (8 atoms, 10×10×10 k-mesh, 18×18×18 k-mesh for the density of states, spin-polarised): 2.1 min on 16 vCPUs (AMD EPYC)."]}}